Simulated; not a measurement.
{"formula": "AgAlO2", "space_group": "Pna2_1", "property": "point defect", "of": {"defect": "N on O's site", "site": ["O", "4a", 0.1217, 0.1735, 0.4355]}, "method": {"name": "r²SCAN supercell at one k-point, searched from several starting structures in PBEsol, corrected for its size, and set against HSE06's band edges", "program": "VASP 6.6.1, with our DFT code for the band edges and the permittivity, our DFT code for the search for higher spins, and pydefect 0.10.1 for the correction", "known_error": "Twenty-four acceptors' levels were 0.26 eV from measured ones on average, and mostly too deep; formation energies were 0.5 eV off for Schottky and Frenkel pairs, nearly all in halides, and a like calculation of neutral oxygen vacancies was 0.8 eV off."}, "notes": ["The remaining notes are on the crystal's structure and ground state.", "A real form can lie above another if it is made at high pressure or temperature. DFT can also misrank two forms, as r²SCAN puts rutile above anatase, and hcp Co above bcc.", "r²SCAN puts Cu's and Ag's filled d levels too high, so such a compound's gap is typically 0.8 to 1.5 eV too narrow, and can close."], "caution": "Some of these results are doubtful; see the notes after them.", "values": {"host_band_gap_eV": 2.39, "stable_charges": null, "transition_levels": [{"charges": "+1/0", "above_valence_band_eV": null, "below_conduction_band_eV": null}, {"charges": "0/-1", "above_valence_band_eV": 2.01, "below_conduction_band_eV": 0.38}], "formation_energy_with_fermi_level_at_valence_band_top_eV": {"+1": null, "0": 5.18, "-1": 7.2}, "formation_energy_with_fermi_level_in_mid_gap_eV": 5.18, "growth_for_these_energies": {"chemical_potentials_from_elements_at_0_K_eV": {"N": -1.03, "O": -0.3}, "in_equilibrium_with": ["the phases into which the crystal would decompose, in its place", "N₂ gas at 1000 K and 1 bar", "solid Al₂O₃ from the Materials Project", "solid Ag₃O from the Materials Project"]}, "unpaired_electrons": {"+1": null, "0": 1, "-1": 0}, "capture_of_a_carrier": {"charge_before": -1, "captures": "hole", "zero_phonon_line_eV": 2.01, "relaxation_energy_eV": 0.49, "mean_phonon_energy_meV": 58, "huang_rhys_factor": null, "classical_barrier_to_nonradiative_capture_eV": null, "emission_peak_if_radiative_eV": 1.52, "emission_width_at_300_K_eV": 0.44}}, "structure": {"cell": {"a": 5.395, "b": 6.97, "c": 5.417}, "sites": [["Ag", "4a", 0.053, 0.135, 0], ["Al", "4a", 0.0643, 0.6245, -0.0002], ["O", "4a", 0.0313, 0.5682, 0.3145], ["O", "4a", 0.1217, 0.1735, 0.4355]], "relaxed_in": "r²SCAN", "starting_structure": "a measured one from the Crystallography Open Database"}, "ground_state": {"method": "r²SCAN", "program": "our DFT code", "energy_above_hull_meV_per_atom": 83, "magnetic_order": "none"}, "notes_on_the_results": {"notes": ["Charges from +1 to −1 were calculated, in a supercell of 64 atoms whose images lie 10.3 Å apart. There, at one mean-value k-point, away from Γ, VASP relaxed eight defect structures with PBEsol, and then, with r²SCAN, the best at each charge that the defect held. A relaxation stops, often at its first step in the second functional, once it is predicted to gain under 4 meV more in the first or 8 meV in the second, and that gain is counted. One that runs out of steps may have up to 50 meV left. The size correction (after Kumagai and Oba) uses a static permittivity of 7.6 to 9.8 by axis. Of two sites it is on the one that is lowest at a charge of −1, by 0.19 eV in PBEsol. Its other charges were started only there, and on another site its levels may differ.", "Aligned by the mean electrostatic potential, HSE06's valence-band top lies 0.87 eV below r²SCAN's, and its conduction-band bottom 0.27 eV above r²SCAN's, whose gap is 1.25 eV with the supercell's settings. Unless it is said below, a deep level stays put while those edges move, so its depth changes by that edge's shift.", "At a charge of −1, it has 2 Al at 1.81 Å and 2 Ag at 2.13 to 2.23 Å, where O had 2 Al at 1.76 Å and 2 Ag at 2.37 to 2.40 Å. At a charge of 0, with one unpaired electron and 41% of the atoms' spin on one N, it has 2 Al at 1.85 Å and 2 Ag at 2.14 to 2.24 Å, where O had 2 Al at 1.76 Å and 2 Ag at 2.37 to 2.40 Å. At a charge of +1, with two unpaired electrons and 50% of the atoms' spin on one N and one Ag, it has 2 Al at 1.89 Å and 2 Ag at 2.11 to 2.33 Å, where O had 2 Al at 1.76 Å and 2 Ag at 2.37 to 2.40 Å, and lies 0.3 Å off the site.", "By these energies the crystal can't form from O₂ at 1000 K and 1 bar (−1.10 eV for O), so, of the growths that its competing phases allow, the one that needs the least of that gas is taken, whether or not it is the best. These energies put the crystal 24 meV per atom above its competing phases of other formulas, which is within the functional's error, so it is taken as level with them, which narrows the chemical potentials' range or fixes them.", "Where a closed shell's last filled and first empty orbitals lay close in energy and were at least partly localised, our DFT code relaxed it in r²SCAN both without spin and as a triplet. For the charge of +1, where they lay 0.24 eV apart, the triplet was then relaxed in VASP too, and there it lies 0.06 eV lower than the closed shell, and so takes its place. So the spin at +1 is unsure in r²SCAN. No state with opposed spins and no net moment was sought.", "At a charge of −1 the defect can capture a hole from the valence-band top, which frees 2.01 eV. The atoms then move, by 2.4 amu^½ Å in mass-weighted distance, and give 0.49 eV to phonons, so the emission peaks at 1.52 eV. Of that relaxation, 0.28 eV is the correction for the cell's size, mostly for the ions' polarisation beyond it. The motion and its forces are only those within the cell. By the forces that set off that motion, the phonons' mean energy is 58 meV. That makes the band 0.40 eV wide at half its height in the cold, and 0.44 eV at 300 K. The classical barrier to capture and the Huang–Rhys factor are too sensitive to the small forces that were left on the initial structure to be given. Any error in HSE06's gap passes into these energies. Stiff modes rule the phonons' mean energy, so a Huang–Rhys factor made from it would be a lower bound. The hole is taken from its band's edge, though by this method it first traps itself in this crystal, by 0.63 eV, which would lower the zero-phonon line by as much. In our tests in GaN, this method's emission peaks were 0.15 to 0.9 eV too low.", "This method gives each carrier all of its band edge's move from r²SCAN to HSE06, or none of it, though a carrier may really take a part. Carriers that several atoms near the defect share are given none, which may leave the calculated state too low at a charge of +1. So the energy at a charge of +1 turns on that, and isn't settled. That leaves the list of stable charges and the level (+1/0) unsettled.", "Each charge's spin was chosen in PBEsol, unless a triplet was run as above, and at a k-point that splits degenerate levels, so a higher one may be the true one. Only the nearest neighbours are listed, so longer bonds may be left out.", "With two or more holes, this defect may have a lower structure than the search found, since the atoms around it can then bond or move in more ways than were tried. So the values that this is likeliest to change aren't given, and the others are for the structures that were found.", "The remaining notes are on the crystal's structure and ground state.", "The crystal lies 83 meV per atom above another structure of this formula, a measured one (COD 1509232) in space group P6_3/mmc."]}, "run_times": {"this_property": ["Our DFT code, r²SCAN single point (16 atoms, 54 k-points): 9 s on 4 vCPUs (AMD EPYC).", "Our DFT code, HSE06 single point (16 atoms, 90 k-points): 58 s on 16 vCPUs (AMD EPYC).", "Our DFT code, r²SCAN single point with band energies (16 atoms, 108 k-points, bands at 4 k-points): 19 s on 4 vCPUs (AMD EPYC).", "Our DFT code, r²SCAN DFPT Γ-point phonons, permittivity and Born charges with their ground state (16 atoms, 96 k-points, further k-points of its own for the field's response): 84 s on 16 vCPUs (AMD EPYC).", "pydefect, finite-size charge corrections, 17 runs: 2 to 4 s each on 4 vCPUs (AMD EPYC), summing to 45 s.", "Our DFT code, r²SCAN relaxation of a supercell's atoms, to compare its spins, 2 runs (64 atoms, 1 k-point): 51 s (1 step) and 3.6 min (spin-polarised, 5 steps) on 4 vCPUs (Intel Xeon).", "Its runs, timed or not, include those on the perfect crystal, and any on an element, but not those behind its hull of competing phases."]}}